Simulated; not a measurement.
{"film": "amorphous In–W oxide (In:W = 14:1)", "defect": "an oxygen vacancy", "series": "Oxygen vacancies in amorphous In–W oxide (In:W = 14:1), from site to site", "method": "Plane-wave PAW DFT in our DFT code, at the one k-point (¼, ¼, ¼) and at the film's own fixed lattice. r²SCAN found the structures, with the middle of a smooth cutoff at 330 eV in the searches and then at 540 eV. HSE06, DD-PBE0 and HISS are single points at those structures, at 510 eV. DD-PBE0 has 1/ε∞ = 0.24 of exact exchange, by the film's calculated ε∞, and HISS is a double range-separated hybrid. An even number of electrons was relaxed without spin, and then tested for a lower magnetic state in r²SCAN, but in the hybrids' single points only at saddles with a narrow gap, and where W has about a fifth or more of r²SCAN's highest filled level. \"HSE06, relaxed\" is no single point, but has each structure converged again in HSE06. At each charge DFT relaxed starting structures about the site, and for a full shell that stayed there a learned potential proposed more. The lowest form at the site was taken, which needn't be the lowest in the cell. Where hops were searched, it then settled, step by step, into any lower minimum that it reaches with its electrons kept, either over less than 0.2 eV or, if that minimum is no hop away, by a way no higher than its lowest hop. Values are for the settled form unless they say otherwise. No search was made for single electrons on one or two W ions, which r²SCAN may not hold. A vacancy lies at that O site of the perfect film which is left over when all O are matched to those by the least movement, so it can move while trapped electrons stay on some of the same metals. An ionised one often settles at another site, and its main level then includes that move. Annealing, which wasn't done, would let an ionised one find lower sites and the glass close up further about it, and so raise its levels. Where no other start held two electrons, some moved metals or an O by 1 to 3 Å to make room for them, and how fast such a form arises is unknown. A formation energy has the Fermi level at the conduction edge, counts O from ½O₂ and H from ½H₂ at rest, and has Kumagai and Oba's correction for a charge's images. A level (q/q′) is the Fermi level at which those charges tie. Levels are counted from the same method's conduction edge in the perfect cell, with its atoms at rest, so a negative one is in the gap and a positive one in the band. That edge is at Γ, from a 2×2×2 mesh. Electrons that spread over more than a quarter of the atoms are the band's, and give no value. Atoms' shares and charges, lengths and harmonic wavenumbers are r²SCAN's. A free energy adds the ideal gas and three modes for each atom that comes or goes, and no other change in the film's vibrations or edges. To see whether the glass itself had relaxed, each full shell's form was undone, with any missing O put back in the best of up to 25 holes. A form one hop away wasn't, and may include such a gain. It's the end of one of the lowest few hops, and others may end lower. A metal counts as bonded to O and to H within 2.65 and 2.45 Å for In and 2.55 and 2.25 Å for W. A bond to O is broken or made if it passes that by 0.15 Å on both sides. Coordinates are in Å from the O, the vacant site, the H or the middle of two H.", "film's_making": "The film is modelled by 6 cubic and periodic cells of 156 atoms, with no surface and no hydrogen of their own. They're fully oxidised (In at +3, W at +6), so no cation dopes them, and they have no carriers. A learned potential cooled each from a melt, at 30 K/ps from 1,900 to 700 K, at no pressure. Its cations began mixed at random, and cells so small can't show whether they would separate. 1 more of this film's cells was dropped for beginning to crystallise. r²SCAN relaxed the cells to zero pressure, though a cube keeps a shear stress, mostly of 1 to 2 GPa, and aged them: it put a vacancy (neutral, and +2) or a proton at each O, or a hydride beside each metal atom, relaxed, undid that and relaxed again, and kept forms that were over 0.04 eV lower with no O–O or metal–metal bond. A wider search can still find lower ones. A sputtered or ALD film isn't made so, and its structure may differ.", "known_errors": "A random sample of defects was repeated, across some tens of amorphous oxides of In or Sn with various other cations. At the same structures, 34 r²SCAN levels differed in VASP by 0.03 eV, and 70 formation energies by 0.05 (root mean squares; 2 and 4% of the gap). From each method's conduction edge, 136 levels lay on average 0.53 eV higher in r²SCAN than in the RPA with G₀W₀'s edge, and 0.38 higher in HSE06 (20 and 14% of G₀W₀'s gap). DD-PBE0's and HISS's differed from the RPA's by 2 and 4% of it (root mean squares), though their gaps are 19 and 23% wider. None of those was a one-electron level, or that of a hydroxyl's own search. The following tests are of the same methods in amorphous In–Ga–Zn oxides, and not in this film. At 34 sites r²SCAN's search was repeated with twice the effort and another seed. Of their 60 forms, 49 kept their energy within 0.05 eV. Seven came out lower, by up to 0.4 eV (about 30% of r²SCAN's gap), and four higher, by up to 0.75. Forms in five compositions were relaxed again in cells eight times as large, in r²SCAN at the lower cutoff and with no new search. Some bare vacancies then gave their electrons to the band, and fell by 0.4 to 1.5 eV (30% of r²SCAN's gap or more), so the small cell can hold forms that a film wouldn't. They were all three neutral ones whose filled level lay within 0.3 eV of the conduction edge, three of 13 from there to 0.7, and seven of nine at +1 within 0.6, but none of 13 deeper forms. With electrons kept at the defect, 39 levels moved by 0.05 eV (root mean square; 4% of that gap), and 81 formation energies by 0.06, but 20 others, in which more than five atoms move over 0.5 Å, by 0.18 (15%). Where the ionised vacancy barely stays at its site, how far it settles depends on the search. ", "lab_check": "Nothing that this method gives for defects in this film has been checked against measurements. Against six measured amorphous oxides with Sn or Mg, HSE06's gaps were on average 31% too narrow, and HISS's and DD-PBE0's 12 and 15% off (root mean squares). What follows is of the same method in oxides of In, Ga and Zn alone. We found no measured thermodynamic level or formation energy of this defect in an amorphous film, so those and their trends with composition are unchecked. In crystalline ZnO, each method makes the vacancy deep, with no stable +1 charge, as is observed. Its filled level's depth there was 32% (1.0 eV) less than its absorption peak's energy in HSE06, which misses our bar of 0.8 eV, and 9 to 11% less in DD-PBE0 and HISS. With no bar set, 53 neutral vacancies' filled levels in amorphous InGaZnO₄ were compared with the mean optical depths of states in two sorts of transistor, which were put down to vacancies only by comparison with DFT. On average HSE06's were 17 and 31% too shallow, DD-PBE0's 36 and 13% too deep, and HISS's within 15%. HSE06's gap of amorphous InGaZnO₄ is 21% under measured ones, and DD-PBE0's and HISS's are 8 to 9% over.", "cell": {"atoms": "In56 W4 O96", "side_Å": 12.7, "film's_density_g/cm³": 7.04}, "site": "cell 4, site 154 (In2W), an O that was chosen at random, apart from its cell's others", "that_O_in_the_perfect_film": {"its_metals_(and_how_many_O_each_has)": "W at 1.85 Å (6 O), In at 2.15 Å (6 O), In at 2.25 Å (6 O)", "Bader_charge_e": -1.19, "electron's_potential_energy_over_the_mean_at_O_eV": -0.31, "atoms_within_3.5_Å_xyz": "O 0.00 0.00 0.00; W -1.47 1.12 -0.06; In 0.68 -1.62 -1.23; In 0.28 -0.49 2.18; O -0.74 1.38 2.05; O -0.52 2.59 -0.46; O 1.17 -2.14 1.17; O -2.48 -0.23 1.06; O -2.12 0.64 -1.68; O -1.18 -2.51 -0.82; O 2.12 0.68 1.87; O 0.24 -0.43 -2.96; O 2.76 -0.70 -1.07; In 3.14 -1.08 1.09"}, "cell's_gap_eV": {"r²SCAN": 1.31, "HSE06": 2.3, "DD-PBE0": 2.9, "HISS": 3.25, "HSE06, relaxed": 2.4}, "calculated_static_permittivity_in_the_correction": 18.3, "charges": [{"charge": "+2", "starting_structures": "21, of which 21 went to another place or bonding", "has_settled_at_another_O_site": {"its_metals_(and_how_many_O_each_has)": "W at 1.79 Å (6 O), In at 2.29 Å (6 O)", "Bader_charge_e": -1.12, "electron's_potential_energy_over_the_mean_at_O_eV": -0.39}, "from_the_chosen_site_Å": 2.68, "film's_change": {"furthest_move": "O by 2.49 Å", "move_over_0.5_Å": "5 O and 3 In", "bonds_broken": "6 In–O", "bonds_made": "7 In–O"}, "atoms_within_3.5_Å_xyz": "O -1.48 0.00 0.48; W -1.07 -1.74 0.36; O 1.10 -0.14 -1.79; O 0.64 -2.37 0.36; O -0.27 -1.25 2.47; In 2.16 1.50 -0.93; O 2.21 1.20 1.48; O -1.54 -2.12 -1.31; O 0.49 2.83 -0.57; In 0.89 0.48 2.86; In -0.36 -0.92 -3.09; O -1.72 0.56 -2.71; O -0.67 1.94 2.56; In -0.94 2.41 -2.09; In -2.68 1.60 1.33; In 2.53 -1.68 -1.57", "formation_energy_eV": {"r²SCAN": 1.87, "HSE06": 1.98, "DD-PBE0": 2.53, "HISS": 3.16, "HSE06, relaxed": 2.03}, "of_which_the_images'_correction_in_r²SCAN_eV": 0.25}, {"charge": "+1", "starting_structures": "3, of which 3 gave electrons to the conduction band", "no_form": "r²SCAN found none here, and the hybrids weren't tried."}, {"charge": "0", "starting_structures": "61, of which 41 gave electrons to the conduction band and 6 went to another place or bonding", "trapped_electrons": {"of_the_highest_filled_level": "In with 5 O has 22% (and gains 0.70 e), In with 5 O has 6% (and gains 0.18 e)", "closest_of_those_metals": "In–In at 3.02 Å, against 3.12 in the perfect film"}, "film's_change": {"furthest_move": "In by 2.95 Å", "move_over_0.5_Å": "4 In and 6 O", "bonds_broken": "14 In–O", "bonds_made": "14 In–O"}, "atoms_within_3.5_Å_xyz": "In 0.72 -1.31 -0.67; W -1.62 1.20 -0.12; In 0.39 -0.46 2.21; O -0.20 2.31 -0.32; O -0.91 1.28 1.86; O -1.78 0.57 -1.81; O -1.09 -2.43 -0.72; O -2.68 -0.12 0.71; O 0.79 -2.35 1.44; O 1.82 1.13 2.09; O 0.32 -0.95 -2.94; O 2.95 -0.64 -1.06; O -1.51 -1.40 2.73", "trapped_electrons'_Kohn–Sham_level_eV": {"r²SCAN": -0.03, "HSE06": -0.33, "DD-PBE0": -0.88, "HISS": -0.6}, "formation_energy_eV": {"r²SCAN": 5.64, "HSE06": 5.42, "DD-PBE0": 5.45, "HISS": 6.1}}], "level_(+2/0)_from_the_conduction_edge_eV": {"r²SCAN": 1.88, "HSE06": 1.72, "DD-PBE0": 1.46, "HISS": 1.47}, "stable_charge_at_the_conduction_edge,_before_any_hop": {"r²SCAN": "+2", "HSE06": "+2", "DD-PBE0": "+2", "HISS": "+2"}, "those_methods_agree_on_it": true, "notes": ["At charge +2, the film doesn't go back once the defect is undone, but in r²SCAN stays 0.08 eV over where it began.", "At charge 0, in r²SCAN, the highest filled level lies over the conduction edge or within 0.3 eV of it, so in a larger cell the band may take its electrons.", "At charge 0, relaxing in HSE06 led to another structure, with a move of 0.6 Å, so that has no value.", "At charge 0, r²SCAN's search found a way under 0.2 eV high on which it gives electrons to the conduction band.", "At charge 0, the first starts gave no form, so further ones moved metals or an O by 1 to 3 Å, and how fast this one arises is unknown.", "At charge 0, a start in which the vacancy went to another site lay 2.3 eV lower in the search.", "At charge 0, the film doesn't go back once the defect is undone, but in r²SCAN stays 1.28 eV over where it began."], "note_on_the_runs": "A run of rough relaxations has up to four, with the time of all and the steps of the longest.", "run_times": ["rough r²SCAN relaxations of a search, in our DFT code, 42 runs (155 to 156 atoms): 80 to 2,945 s each on 4 vCPUs (AMD EPYC, Intel Xeon).", "relaxations with a learned potential, and not DFT (155 atoms): 8 s on one shared H100.", "r²SCAN relaxation and single point, in our DFT code, 5 runs (155 to 156 atoms): 194 to 539 s each on 8 vCPUs (AMD EPYC, Intel Xeon).", "single points in HSE06, DD-PBE0, HISS, with the search for lower states, in our DFT code, 3 runs (155 to 156 atoms): 39 to 59 s each on one H100.", "HSE06 relaxation and single point, in our DFT code, 3 runs (155 to 156 atoms): 23 to 46 s each on one H100.", "the molecule O₂ in each method, in our DFT code (2 atoms): 331 s on 8 vCPUs (AMD EPYC 9755).", "r²SCAN force constants by finite differences, in our DFT code (156 atoms): 178 s on 8 vCPUs (Intel Xeon).", "single points in r²SCAN, HSE06, DD-PBE0, HISS, with the search for lower states, in our DFT code (156 atoms): 114 s on one H100.", "single points in HSE06, with the search for lower states, in our DFT code (156 atoms): 34 s on one H100."]}